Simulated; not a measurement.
{"formula": "Ca3SiO5", "space_group": "R3m", "property": "infrared spectrum", "method": {"name": "r²SCAN, from the harmonic vibrations at Γ and the Born charges", "program": "dft", "known_error": "In our tests of r²SCAN on 200 measured infrared and Raman lines of 41 crystals, half of the frequencies were within 1.6% and nine in ten within 7%, soft ones worst, but no intensity was compared with a measurement."}, "notes": ["By symmetry, the optical modes are 20A1 + 26E, seen in both Raman and infrared spectra; and 6A2, seen in neither.", "The lines are at their harmonic, transverse frequencies. Stability away from Γ wasn't calculated. Only some are described one by one, mostly the strongest. Intensities are areas, averaged over directions and for a mole of the formula as it's written. A relative one has the largest as 100. Brackets give the direction of the field that is absorbed. Only the main shares of the kinetic energy are given. A line with no motion named may still stretch bonds.", "The remaining notes are on the crystal's structure and ground state.", "The gap in r²SCAN is typically 20 to 30% too narrow, by our tests."], "structure": {"cell": {"a": 7.028, "c": 25.458}, "sites": [["Ca", "9b", 0.158, 0.842, 0], ["Ca", "9b", 0.1745, 0.8255, 0.5463], ["Ca", "9b", 0.1749, 0.8251, 0.7792], ["Si", "3a", 0, 0, 0.2274], ["Si", "3a", 0, 0, 0.4492], ["Si", "3a", 0, 0, 0.6608], ["O", "3a", 0, 0, 0.0657], ["O", "3a", 0, 0, 0.291], ["O", "3a", 0, 0, 0.3862], ["O", "3a", 0, 0, 0.5955], ["O", "3a", 0, 0, 0.8141], ["O", "3a", 0, 0, 0.9413], ["O", "9b", 0.1256, 0.8744, 0.6833], ["O", "9b", 0.2061, 0.7939, 0.8748], ["O", "9b", 0.2084, 0.7916, 0.1393]], "relaxed_in": "r²SCAN", "starting_structure": "a calculated one from the Materials Project"}, "values": {"infrared_active_lines": 46, "strongest_line_cm-1": 919, "its_intensity_km_per_mol": 1206, "total_intensity_km_per_mol": 5943, "highest_polar_longitudinal_frequency_cm-1": 1038, "lines": [{"frequency_cm-1": 39, "symmetry": "E (⊥ c)", "relative_intensity": 0, "raman_active": true, "kinetic_energy": "O 71%, Ca 29%", "motion": "turns SiO₄ groups"}, {"frequency_cm-1": 153, "symmetry": "A1 (∥ c)", "relative_intensity": 41, "raman_active": true, "kinetic_energy": "Ca 50%, O 40%"}, {"frequency_cm-1": 252, "symmetry": "E (⊥ c)", "relative_intensity": 47, "raman_active": true, "kinetic_energy": "Ca 54%, O 36%"}, {"frequency_cm-1": 272, "symmetry": "A1 (∥ c)", "relative_intensity": 17, "raman_active": true, "kinetic_energy": "O 56%, Ca 40%"}, {"frequency_cm-1": 316, "symmetry": "E (⊥ c)", "relative_intensity": 25, "raman_active": true, "kinetic_energy": "Ca 50%, O 48%"}, {"frequency_cm-1": 373, "symmetry": "E (⊥ c)", "relative_intensity": 48, "raman_active": true, "kinetic_energy": "O 83%, Ca 16%"}, {"frequency_cm-1": 512, "symmetry": "E (⊥ c)", "relative_intensity": 17, "raman_active": true, "kinetic_energy": "O 71%, Si 27%", "motion": "bends SiO₄ groups"}, {"frequency_cm-1": 919, "symmetry": "E (⊥ c)", "relative_intensity": 100, "raman_active": true, "kinetic_energy": "O 58%, Si 42%", "motion": "stretches Si–O antisymmetrically"}, {"frequency_cm-1": 947, "symmetry": "A1 (∥ c)", "relative_intensity": 37, "raman_active": true, "kinetic_energy": "O 56%, Si 44%", "motion": "stretches Si–O antisymmetrically"}, {"frequency_cm-1": 1037, "symmetry": "A1 (∥ c)", "relative_intensity": 0, "raman_active": true, "kinetic_energy": "O 62%, Si 37%", "motion": "stretches Si–O antisymmetrically"}], "all_absorbing_lines_cm-1": [39, 95, 115, 119, 144, 153, 166, 172, 181, 184, 199, 211, 223, 242, 252, 252, 258, 271, 272, 294, 303, 316, 341, 341, 356, 372, 373, 396, 434, 439, 441, 505, 512, 527, 532, 541, 547, 810, 859, 885, 893, 915, 919, 941, 947, 1037], "their_relative_intensities": [1, 1, 5, 0, 2, 41, 9, 5, 5, 5, 1, 0, 2, 1, 5, 47, 6, 11, 17, 0, 0, 25, 15, 2, 0, 0, 48, 2, 3, 8, 1, 10, 17, 5, 2, 1, 4, 9, 0, 0, 12, 15, 100, 14, 37, 1]}, "ground_state": {"method": "r²SCAN", "program": "dft", "energy_above_hull_meV_per_atom": 60, "magnetic_order": "none"}, "notes_on_the_results": {"notes": ["The Born charges, as means over directions and each element's atoms, are 2.35 for Ca, 2.96 for Si and −2.00 for O.", "The remaining notes are on the crystal's structure and ground state.", "Another structure of this formula, one from the Materials Project in space group P-1, lies 44 meV per atom below the crystal."]}, "run_times": {"this_property": ["r²SCAN DFPT Γ-point phonons, permittivity and Born charges with their ground state (27 atoms, 36 k-points): 18 min on 16 vCPUs (Intel Xeon)."]}}